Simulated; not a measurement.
{"material": "amorphous Dy₂Si₂O₇ on SiGe₃", "family": "amorphous insulators on silicon, germanium and other cubic channels", "design": {"channel": "SiGe3", "host": "Dy", "guest": "Si", "share": 0.5, "nitrogen": 0}, "what": "one cell of amorphous Dy₂Si₂O₇", "formula": "Dy20O70Si20", "method": "Quenched from the melt with the learned potential PET-MAD, which also gave the vibrations, and relaxed with its cell in r²SCAN (our DFT code). The gap with vibrations is from one snapshot, so its difference from the gap at rest is noisy. A gap is at Γ. It passes over one filled level for every 20 anions, and up to as many empty ones that are spread over fewer than ten atoms. The optical permittivity is from r²SCAN in VASP.", "check_against_measurements": {"summary": "This method failed its check, against internal photoemission from one group on 12 channels and photoemission from seven groups on silicon. Between channels, a change in the insulator's conduction edge over the channel's valence edge was 0.68 eV off (root mean square), where 0.5 was allowed and predicting no change gives 0.70. A change of insulator was 0.69 eV off for electrons, against 0.64, and 0.87 for holes, against 0.92. Without silica, both were about twice as far off as predicting no change. Against internal photoemission, the conduction edges of insulators other than silica lay 0.5 eV too low on silicon, on average, and 0.5 eV too high on germanium. Barriers for holes were 0.7 eV too high on average, and Al₂O₃'s and HfO₂'s on silicon 0.9 to 2.3 eV too high. Nine of the alloy channels weren't compared, SiGe among them. The channel's gap, which the barrier for electrons subtracts, is unchecked, as are the density, the permittivity and the bonds.", "properties": {}}, "known_limit": "Where our DFT code holds a lanthanide's 4f shell in the core, it uses pslibrary's PAW files with an added f projector. That projector was set by agreement with VASP, so a repeat in VASP isn't wholly independent.", "caveats": ["The learned potential treated Dy as Y. DFT has Dy with its 4f shell in the core, so the edges leave out any 4f levels.", "By our own rule, a cell is partly crystallised if its cations' strongest Bragg peak is over half a perfect crystal's. Glassy ones have 0.15 to 0.4 of it, and some lie between.", "The hybrid's gaps of these glasses can miss those of real films by about 2 eV either way. Silica's is 9.9 eV against a measured 8.9 (Afanas'ev and Stesmans, 2000)."], "quench_ps": 14.4, "partly_crystallised": false, "density_g_cm3": 5.399, "optical_permittivity_zz": 2.961, "gap_ev": {"r2scan": 4.832, "hse06": 5.898, "dielectric_dependent_pbe0": 7.475, "dielectric_dependent_pbe0_with_vibrations": 7.161}, "cations": {"Dy": {"anions_around": 6.7, "median_bond_angstrom": 2.318}, "Si": {"anions_around": 4.0, "median_bond_angstrom": 1.622}}, "largest_force_left_ev_angstrom": 0.057, "structure_from_learned_potential": {"lattice_angstrom": [[11.531, 0.0, 0.0], [0.0, 11.531, 0.0], [0.0, 0.0, 11.531]], "sites_fractional": [["O", 0.1226, 0.9793, 0.8463], ["Si", 0.5727, 0.0578, 0.4438], ["O", 0.4589, 0.897, 0.076], ["O", 0.0819, 0.742, 0.4884], ["O", 0.9705, 0.1014, 0.2583], ["Si", 0.9736, 0.0049, 0.1475], ["Si", 0.7814, 0.3741, 0.0896], ["Si", 0.41, 0.2092, 0.8162], ["Si", 0.5723, 0.3356, 0.2084], ["O", 0.6807, 0.1326, 0.4883], ["Dy", 0.2407, 0.8942, 0.9985], ["O", 0.69, 0.3592, 0.6432], ["O", 0.6646, 0.7949, 0.9811], ["O", 0.4325, 0.7604, 0.6469], ["O", 0.3046, 0.9284, 0.4144], ["O", 0.2233, 0.9838, 0.628], ["Dy", 0.352, 0.5155, 0.3725], ["O", 0.9981, 0.6528, 0.1525], ["O", 0.5064, 0.5982, 0.4479], ["O", 0.5036, 0.7662, 0.2528], ["Dy", 0.4685, 0.783, 0.4518], ["Dy", 0.9112, 0.8276, 0.5119], ["Dy", 0.0803, 0.4541, 0.169], ["O", 0.2186, 0.6866, 0.6633], ["O", 0.773, 0.7103, 0.1768], ["O", 0.2804, 0.7942, 0.1705], ["O", 0.8762, 0.595, 0.3421], ["Dy", 0.8054, 0.2493, 0.5618], ["O", 0.0053, 0.9297, 0.6613], ["O", 0.0982, 0.7632, 0.9602], ["Si", 0.3332, 0.7232, 0.74], ["Dy", 0.6453, 0.5133, 0.5359], ["O", 0.083, 0.5355, 0.9856], ["O", 0.8628, 0.1907, 0.7776], ["O", 0.4653, 0.1462, 0.406], ["Si", 0.8825, 0.4537, 0.339], ["O", 0.8708, 0.7432, 0.6904], ["Dy", 0.973, 0.8291, 0.8258], ["O", 0.6539, 0.4252, 0.129], ["O", 0.8227, 0.9258, 0.8789], ["Dy", 0.7988, 0.1054, 0.9511], ["O", 0.9779, 0.0794, 0.0263], ["O", 0.4109, 0.2357, 0.6782], ["O", 0.3506, 0.6131, 0.83], ["Si", 0.3776, 0.367, 0.6363], ["Dy", 0.4843, 0.0821, 0.0195], ["Dy", 0.146, 0.1642, 0.9669], ["Dy", 0.6574, 0.8753, 0.165], ["O", 0.4797, 0.4545, 0.6696], ["O", 0.9837, 0.2, 0.4633], ["O", 0.4002, 0.0709, 0.8321], ["Si", 0.9881, 0.2502, 0.7505], ["O", 0.0155, 0.4132, 0.3557], ["Dy", 0.4765, 0.9368, 0.7251], ["Si", 0.229, 0.0155, 0.4898], ["O", 0.8432, 0.9542, 0.1556], ["O", 0.8004, 0.2374, 0.0887], ["O", 0.1824, 0.5244, 0.4954], ["O", 0.2899, 0.7012, 0.4288], ["O", 0.9488, 0.8026, 0.3171], ["O", 0.3302, 0.8355, 0.8253], ["O", 0.6097, 0.9929, 0.8651], ["O", 0.7931, 0.4089, 0.4351], ["Si", 0.3521, 0.225, 0.4143], ["Dy", 0.3334, 0.3447, 0.1352], ["O", 0.7152, 0.7287, 0.5344], ["O", 0.7898, 0.436, 0.9637], ["O", 0.4996, 0.2463, 0.1245], ["O", 0.0812, 0.1498, 0.7002], ["O", 0.8688, 0.427, 0.1934], ["Si", 0.0197, 0.6573, 0.0078], ["O", 0.5623, 0.5571, 0.9183], ["Dy", 0.6254, 0.4103, 0.8051], ["Si", 0.7339, 0.7139, 0.6734], ["O", 0.9744, 0.3413, 0.6439], ["O", 0.896, 0.6778, 0.944], ["Si", 0.9823, 0.0777, 0.3995], ["O", 0.5226, 0.9641, 0.5385], ["O", 0.3573, 0.4658, 0.9845], ["O", 0.5317, 0.2521, 0.8745], ["O", 0.2461, 0.3943, 0.6785], ["Si", 0.8943, 0.6973, 0.2459], ["O", 0.6175, 0.9875, 0.3269], ["O", 0.2827, 0.2706, 0.3057], ["Dy", 0.2034, 0.4322, 0.8675], ["O", 0.2467, 0.5009, 0.2194], ["Si", 0.4276, 0.5798, 0.9479], ["O", 0.6958, 0.5855, 0.7114], ["O", 0.3686, 0.3477, 0.4924], ["O", 0.6592, 0.0527, 0.0899], ["O", 0.8737, 0.0003, 0.437], ["O", 0.2981, 0.2639, 0.8821], ["Si", 0.417, 0.7801, 0.1443], ["Dy", 0.724, 0.6158, 0.0113], ["Si", 0.6902, 0.8789, 0.8733], ["Dy", 0.1571, 0.828, 0.3128], ["O", 0.4264, 0.6756, 0.0496], ["Dy", 0.1128, 0.3441, 0.5153], ["O", 0.2864, 0.0694, 0.0443], ["O", 0.2524, 0.1553, 0.4907], ["O", 0.6602, 0.2693, 0.2904], ["O", 0.0543, 0.3053, 0.8593], ["O", 0.157, 0.3181, 0.0723], ["Si", 0.1088, 0.0116, 0.7092], ["Dy", 0.7522, 0.1171, 0.2552], ["O", 0.1004, 0.9985, 0.4243], ["O", 0.4738, 0.4167, 0.2637], ["Si", 0.19, 0.6612, 0.5247], ["O", 0.0889, 0.9272, 0.1564], ["O", 0.6601, 0.8134, 0.7496]]}, "structure_after_r2scan": {"lattice_angstrom": [[11.177, 0.147, 0.018], [0.147, 12.109, -0.196], [0.018, -0.196, 11.213]], "sites_fractional": [["O", 0.1231, 0.9574, 0.8439], ["Si", 0.5631, 0.057, 0.4568], ["O", 0.4551, 0.8902, 0.0667], ["O", 0.0726, 0.7536, 0.4867], ["O", 0.9893, 0.106, 0.2491], ["Si", 0.9904, 0.0083, 0.1406], ["Si", 0.7809, 0.3687, 0.107], ["Si", 0.4225, 0.2109, 0.8128], ["Si", 0.5832, 0.3137, 0.2517], ["O", 0.6572, 0.1201, 0.54], ["Dy", 0.2412, 0.8948, 0.9999], ["O", 0.681, 0.3592, 0.6488], ["O", 0.6732, 0.7982, 0.9732], ["O", 0.4336, 0.76, 0.6403], ["O", 0.2903, 0.9085, 0.406], ["O", 0.2138, 0.9908, 0.6283], ["Dy", 0.3575, 0.517, 0.4058], ["O", 0.0047, 0.6591, 0.1549], ["O", 0.5195, 0.6087, 0.4279], ["O", 0.5148, 0.7749, 0.2443], ["Dy", 0.4752, 0.7823, 0.4444], ["Dy", 0.9004, 0.8636, 0.5003], ["Dy", 0.0902, 0.4619, 0.173], ["O", 0.2083, 0.7092, 0.6752], ["O", 0.7693, 0.7078, 0.1657], ["O", 0.287, 0.7696, 0.1543], ["O", 0.8732, 0.6017, 0.339], ["Dy", 0.7822, 0.252, 0.5291], ["O", 0.9875, 0.9461, 0.6598], ["O", 0.1034, 0.7589, 0.9572], ["Si", 0.339, 0.7277, 0.742], ["Dy", 0.6266, 0.5037, 0.5391], ["O", 0.0932, 0.5407, 0.9908], ["O", 0.8363, 0.2176, 0.8204], ["O", 0.4637, 0.1503, 0.409], ["Si", 0.8839, 0.468, 0.3448], ["O", 0.8705, 0.7564, 0.6624], ["Dy", 0.9848, 0.8169, 0.8069], ["O", 0.6526, 0.4034, 0.1684], ["O", 0.8342, 0.9199, 0.8723], ["Dy", 0.8012, 0.0898, 0.961], ["O", 0.9943, 0.0795, 0.0198], ["O", 0.4289, 0.2608, 0.6805], ["O", 0.367, 0.6176, 0.8218], ["Si", 0.3557, 0.3602, 0.6188], ["Dy", 0.4828, 0.0797, 0.0208], ["Dy", 0.1542, 0.1742, 0.9674], ["Dy", 0.6618, 0.8745, 0.1652], ["O", 0.4372, 0.4616, 0.5899], ["O", 0.9942, 0.2111, 0.4585], ["O", 0.4026, 0.0805, 0.8129], ["Si", 0.9683, 0.254, 0.7722], ["O", 0.0219, 0.4328, 0.3655], ["Dy", 0.4762, 0.934, 0.722], ["Si", 0.2186, 0.0006, 0.4834], ["O", 0.8553, 0.9638, 0.1425], ["O", 0.7962, 0.236, 0.0941], ["O", 0.1693, 0.5401, 0.5218], ["O", 0.286, 0.6954, 0.4337], ["O", 0.9324, 0.809, 0.3108], ["O", 0.3427, 0.8348, 0.8322], ["O", 0.6129, 0.9922, 0.8701], ["O", 0.7926, 0.4259, 0.4409], ["Si", 0.3328, 0.2061, 0.3939], ["Dy", 0.3552, 0.3512, 0.1428], ["O", 0.7042, 0.7911, 0.5101], ["O", 0.788, 0.4358, 0.9848], ["O", 0.5189, 0.2301, 0.1546], ["O", 0.0614, 0.1428, 0.746], ["O", 0.8784, 0.4229, 0.2014], ["Si", 0.0269, 0.6592, 0.005], ["O", 0.5798, 0.5253, 0.8929], ["Dy", 0.6752, 0.3561, 0.8339], ["Si", 0.7281, 0.7397, 0.6396], ["O", 0.9491, 0.3234, 0.6535], ["O", 0.9021, 0.6695, 0.9314], ["Si", 0.9872, 0.0928, 0.3939], ["O", 0.4958, 0.9631, 0.5322], ["O", 0.3695, 0.4732, 0.9856], ["O", 0.5472, 0.2333, 0.8858], ["O", 0.2299, 0.3855, 0.6873], ["Si", 0.8889, 0.6987, 0.2444], ["O", 0.6227, 0.9959, 0.3343], ["O", 0.2831, 0.2345, 0.2678], ["Dy", 0.2048, 0.4252, 0.8816], ["O", 0.2613, 0.4884, 0.2387], ["Si", 0.447, 0.5706, 0.9342], ["O", 0.6908, 0.6177, 0.667], ["O", 0.3053, 0.3213, 0.483], ["O", 0.6587, 0.0422, 0.094], ["O", 0.858, 0.0421, 0.4204], ["O", 0.313, 0.2663, 0.8906], ["Si", 0.4291, 0.7718, 0.1289], ["Dy", 0.7234, 0.6219, 0.9915], ["Si", 0.6964, 0.8811, 0.8677], ["Dy", 0.1553, 0.8107, 0.3051], ["O", 0.4746, 0.6671, 0.0376], ["Dy", 0.095, 0.3647, 0.5289], ["O", 0.287, 0.0658, 0.0364], ["O", 0.2426, 0.128, 0.4651], ["O", 0.6819, 0.2568, 0.3382], ["O", 0.0465, 0.3165, 0.8713], ["O", 0.1734, 0.3332, 0.067], ["Si", 0.0972, 0.0122, 0.7173], ["Dy", 0.7549, 0.1071, 0.2521], ["O", 0.0796, 0.9888, 0.4285], ["O", 0.4777, 0.386, 0.3156], ["Si", 0.179, 0.6728, 0.5326], ["O", 0.1007, 0.9233, 0.1559], ["O", 0.6569, 0.8253, 0.7394]]}, "run_times": ["r²SCAN and HSE06 on the channel's crystal in our DFT code (8 atoms): 227 s on 16 vCPUs (AMD EPYC).", "melt, quench and vibrations of the glass with PET-MAD, 6 runs (110 atoms): 1,764 to 3,794 s each on 4 vCPUs (AMD EPYC).", "r²SCAN relaxation of the glass in our DFT code, 6 runs (110 atoms): 126 to 556 s each on 16 vCPUs (AMD EPYC, Intel Xeon).", "levels of the glass in our DFT code, once with HSE06 and twice with dielectric-dependent PBE0, 6 runs (110 atoms): 210 to 660 s each on 16 vCPUs (AMD EPYC, Intel Xeon).", "melt and quench of the insulator on the channel with PET-MAD, 10 runs (225 atoms): 1,137 to 1,587 s each on 16 vCPUs (AMD EPYC).", "r²SCAN relaxation of the stack in our DFT code, 10 runs (225 atoms): 158 to 414 s each on 16 vCPUs (AMD EPYC, Intel Xeon)."]}